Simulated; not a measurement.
{"formula": "Sr2Ca6IrPt", "space_group": "Fm-3m", "property": "plasma frequency and Fermi velocity", "method": {"name": "r²SCAN", "program": "The DFT code and BoltzTraP2 26.3.1", "known_error": "In our tests on 28 metals, its plasma frequencies missed the measured ones by 13% in the median and were mostly too high, most of all in the magnets Fe and FeSn, at 1.7 and 2.6 times the measured."}, "notes": ["BoltzTraP2 interpolated the bands from 364 irreducible k-points. The sums over the Fermi surface are at 300 K, without spin–orbit coupling. The plasma frequency is Drude's, unscreened. All electrons are taken to have one mean free path λ, which isn't calculated. Correlations that make electrons heavier are left out."], "caution": "The crystal's structure or ground state is in some doubt; see the notes after the results.", "values": {"plasma_frequency_eV": 3.28, "rms_fermi_velocity_1e5_m_per_s": 4.75, "resistivity_times_mean_free_path_1e-16_ohm_m2": 22.7}, "structure": {"cell": {"a": 11.366}, "sites": [["Sr", "8c", 0.25, 0.25, 0.25], ["Ca", "24e", 0.247, 0, 0], ["Ir", "4a", 0, 0, 0], ["Pt", "4b", 0.5, 0.5, 0.5]], "relaxed_in": "r²SCAN", "starting_structure": "a calculated one from the Alexandria database"}, "ground_state": {"method": "r²SCAN", "program": "dft", "energy_above_hull_meV_per_atom": 52, "magnetic_order": "none", "kind_of_order_is_decided_in_this_method": false}, "notes_on_the_results": {"notes": ["On their own k-mesh, these sums have 0.67 states per eV and atom at the Fermi level.", "The remaining notes are on the crystal's structure and ground state.", "The magnetic order is undecided, since the runs disagree on how the lowest states rank.", "One run lost its moments, probably by going astray, so a state with moments probably lies lower."]}, "run_times": {"this_property": ["r²SCAN single point with band energies, 2 runs (10 atoms, 5×5×5 k-mesh): 17 s (bands at 16 k-points) and 20 s (bands at 29 k-points) on 4 vCPUs (AMD EPYC).", "r²SCAN single point with band energies, 7 runs (10 atoms, 5×5×5 k-mesh): from 9 s (bands at 72 k-points) to 27 s (bands at 320 k-points) on 16 vCPUs (AMD EPYC), summing to 2.2 min.", "BoltzTraP2, band interpolation and Boltzmann transport, 5 runs (10 atoms, 5 bands): from 3 s (16 irreducible k-points) to 7 s (364 irreducible k-points) on 4 vCPUs (AMD EPYC), summing to 22 s.", "Together these used 40 vCPU-minutes."]}}